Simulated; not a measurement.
{"formula": "Pr2(CN2)NBr", "space_group": "Cmmm", "property": "refractive index and optical absorption", "method": {"name": "r²SCAN by independent particles, moved to HSE06's gap, without excitons, local fields, phonons or spin–orbit coupling", "program": "our DFT code", "known_error": "We have no test with 4f electrons held in the core, and in our tests on 54 other crystals with direct gaps over 1.2 eV, it missed the refractive index measured below the gap by 3% on average."}, "notes": ["Local fields, which are strong in a molecule or a molecular ion, would lower the index most along its bonds, and can halve the birefringence. The 4f electrons of Pr are held in the core, so every transition from or to them is missing, and the real crystal can absorb light below these onsets.", "The onsets share the error of HSE06's gap. In our tests on six semiconductors with 4f electrons in the core, HSE06's gap was narrower than the measured one, mostly an edge of absorption, by 0.35 eV on average and by up to 0.6.", "Coordinates of k are in the reciprocal axes of the conventional cell.", "The remaining notes are on the crystal's structure and ground state.", "Pr is calculated as trivalent, with its 4f electrons held in the core, so their moment and levels are left out. Its PAW file is pslibrary's, regenerated with an added f projector that was set by agreement with VASP.", "The gap in r²SCAN is typically 20 to 30% too narrow, by our tests."], "caution": "Some of these results are doubtful; see the notes after them.", "structure": {"cell": {"a": 9.63, "b": 13.531, "c": 3.929}, "sites": [["Pr", "4g", 0.2156, 0, 0], ["Pr", "4j", 0, 0.3639, 0.5], ["C", "4e", 0.25, 0.25, 0], ["N", "4h", 0.3456, 0, 0.5], ["N", "8p", 0.1726, 0.3221, 0], ["Br", "4j", 0, 0.1261, 0.5]], "relaxed_in": "r²SCAN", "starting_structure": "a calculated one, made by putting other elements into a structure from the Materials Project or the Crystallography Open Database and relaxing it with the learned potential PET-OMat"}, "values": {"refractive_index_at_long_wavelengths": 2.22, "electronic_permittivity": 4.94, "refractive_index_at_589_nm": 2.31, "refractive_index_at_589_nm_by_polarisation": {"along a": 2.29, "along b": 2.38, "along c": 2.27}, "birefringence_at_long_wavelengths": 0.103, "birefringence_at_589_nm": 0.111, "abbe_number": null, "onset_of_direct_absorption_at_1_per_μm_eV": 3.23, "onset_above_band_gap_eV": 0.8, "onset_of_direct_absorption_at_10_per_μm_eV": 4.36, "direct_absorption_at_589_nm_per_μm": 0, "efficiency_of_an_ideal_solar_cell_0.5_μm_thick_by_direct_absorption_percent": 1.8}, "ground_state": {"method": "r²SCAN", "program": "our DFT code", "energy_above_hull_meV_per_atom": 0, "magnetic_order_without_4f_moments": "none"}, "notes_on_the_results": {"notes": ["Every transition is moved up by 0.70 eV, which makes the least direct gap 3.19 eV, as in HSE06. The band gap in HSE06 is 2.43 eV, and without phonons nothing is absorbed between the two.", "The transition across r²SCAN's least direct gap, at the zone-boundary point k = (0, 1, 0), is allowed: its Kane energy 2|p|²/m is 1.23 eV, as a mean over polarisations (0.00 along a, 3.7 along b and 0.00 along c).", "Some polarisation reaches 1 per μm at 3.19 eV, and at 3.68 eV all of them do, a spread of 0.48 eV. By axis, it is first reached at 3.68 eV along a, 3.19 eV along b and 3.53 eV along c.", "Up to 10 eV, the mean ε₂, smoothed by 0.1 eV, has peaks of 6.1 at 6.1 eV and 7.1 at 8.4 eV.", "The mean index rises by 0.0737 from 656 to 486 nm, for an Abbe number of 17.8, which doesn't count, since with phonons the crystal would absorb some of that light across its indirect gap.", "Sunlight (AM1.5G) offers 7.2 mA/cm² above the band gap of 2.43 eV, of which a film 500 nm thick on a mirror, with no reflection at its front, absorbs 1.0 by direct transitions. With only the radiative loss of a perfect absorber with that gap, a film's efficiency would be 1.8%. With so indirect a gap a real film also absorbs with a phonon's help, as silicon does, and could be far more efficient."]}, "run_times": {"this_property": ["Our DFT code, HSE06 single point with band energies (14 atoms, 54 k-points, bands at 6 k-points): 2.5 min on 16 vCPUs (Intel Xeon).", "Our DFT code, r²SCAN single point with independent-particle optics, 2 runs (14 atoms, 72 k-points): 18 s (1 k-point for the optics, 43 empty bands) and 4.4 min (71 empty bands, k·p interpolation between the k-points) on 4 vCPUs (Intel Xeon).", "Together these used 58 vCPU-minutes."]}}